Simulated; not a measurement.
{"formula": "La2RuAu3Al4", "space_group": "P-4m2", "property": "Mössbauer parameters", "of": {"nucleus": "197Au"}, "method": {"name": "r²SCAN", "program": "dft", "known_error": "Those of linear gold(I) were 11 to 38% too small, and those of square-planar gold(III) up to 1.9 mm/s off, most of all where the measured one is near zero."}, "notes": ["Spin–orbit coupling is left out, which can move the gradients at and beside Au. In our tests it moved some heavy elements' by next to nothing, and Bi's in Bi₂Se₃ by over half.", "Where the asymmetry is near 1, the signs and Vzz's axis say little.", "The line was fitted to shifts from −1.47 to +2.45 mm/s, so one outside that range may be further off."], "caution": "Some of these results are doubtful; see the notes after them.", "structure": {"cell": {"a": 4.357, "c": 10.611}, "sites": [["La", "2g", 0, 0.5, 0.247], ["Ru", "1a", 0, 0, 0], ["Au", "1b", 0.5, 0.5, 0], ["Au", "2g", 0, 0.5, 0.6343], ["Al", "1c", 0.5, 0.5, 0.5], ["Al", "1d", 0, 0, 0.5], ["Al", "2g", 0, 0.5, 0.8776]], "relaxed_in": "r²SCAN", "starting_structure": "a calculated one from the Alexandria database"}, "values": {"sites": {"Au1": {"isomer_shift_mm_per_s": null, "quadrupole_splitting_mm_per_s": 0.89, "Vzz_1e21_V_per_m2": 8.35, "asymmetry": 0, "Vzz_axis": "along c"}, "Au2": {"isomer_shift_mm_per_s": null, "quadrupole_splitting_mm_per_s": -0.55, "Vzz_1e21_V_per_m2": -4.53, "asymmetry": 0.95, "Vzz_axis": "at right angles to c"}}}, "ground_state": {"method": "r²SCAN", "program": "dft", "energy_above_hull_meV_per_atom": 65, "magnetic_order": "none"}, "notes_on_the_results": {"notes": ["The parameters are for atoms at rest. Velocities are for the γ ray of 77.3 keV. The splitting has the sign of eQVzz, for the ground level's tabulated quadrupole moment Q of +547 mb (Stone, IAEA, INDC(NDS)-0833, 2021). A site's number counts its element's sites in the structure's order.", "At Au1 the isomer shift comes out as +3.98 mm/s.", "At Au2 the isomer shift comes out as +5.60 mm/s.", "At Au2, a coarser mesh of k-points changes the quadrupole splitting by 0.04 mm/s.", "By Löwdin's projections in the DFT code, Au1's d orbitals hold 9.51 electrons, and dxy + dx²−y² − (dxz + dyz)/2 − dz² is −0.04, with z along the axis of Vzz; Au2's d orbitals hold 9.52 electrons, and dxy + dx²−y² − (dxz + dyz)/2 − dz² is 0.00, with z along the axis of Vzz. These counts move charge from anions to cations, so they compare only between sites with like neighbours, and to about 0.03 electron. A positive imbalance makes Vzz more positive, but uneven p orbitals, which aren't counted, often outweigh it.", "The isomer shift is against a source in Pt, from the density at the nucleus by a straight line that is fitted to the measured shifts of 12 sites. It misses those by nearly a fifth of their range, so the shift isn't given as a value."]}, "run_times": {"this_property": ["r²SCAN single point with electric field gradients (10 atoms, 1,960 k-points): 2.2 min on 4 vCPUs (Intel Xeon).", "r²SCAN single point with electric field gradients on a coarser k-mesh as a check (10 atoms, 968 k-points): 61 s on 4 vCPUs (Intel Xeon).", "r²SCAN single point (10 atoms, 432 k-points): 28 s on 4 vCPUs (AMD EPYC).", "Together these used 15 vCPU-minutes."]}}